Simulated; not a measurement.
{"series": "Permittivity and gap: Ruddlesden–Popper Sr₂TiO₄ with n times 1 Ba for Sr, in the lowest arrangement found, stress-free", "what_changes": "the share", "about": "These values are gathered from the members' own records, and the series may have further members that aren't given here. A pair of members is compared in the methods that have both. The methods disagree on it if two put it in opposite orders, each by more than any stated margin, and it's otherwise too close to tell if one is within that margin. Signs are counted likewise. A percentage is null where the mean size is within the margin. Agreement between methods doesn't show that they're right.", "quantities": [{"quantity": "1000 over the mean static permittivity", "methods_and_checks": [{"for": ["n = 0"], "about": "DFT in VASP at 0 K, in small ordered cells, from structures that the learned potential PET-MAD proposed. Each functional has its own relaxations. A ferroelectric cell's permittivity is that of one frozen domain. So a dopant or strain that makes it more polar can lower it here, and yet raise it at room temperature, by bringing the Curie point nearer. No such permittivity has a check against measurements. Of the checks against measurements that bear on such cells, r²SCAN+rVV10 passed 2 and missed 2, as the members' records say."}, {"for": ["n = 1 in 4 formula units, Sr₇BaTi₄O₁₆", "n = 2 in 4 formula units, Sr₆Ba₂Ti₄O₁₆", "n = 4 in 4 formula units, Sr₄Ba₄Ti₄O₁₆"], "about": "DFT in VASP at 0 K, in small ordered cells, from structures that the learned potential PET-MAD proposed. Each functional has its own relaxations. A ferroelectric cell's permittivity is that of one frozen domain. So a dopant or strain that makes it more polar can lower it here, and yet raise it at room temperature, by bringing the Curie point nearer. No such permittivity has a check against measurements. Of the checks against measurements that bear on such cells, r²SCAN+rVV10 passed 2 and missed 3, as the members' records say. It missed the check of changes with doping and alloying. A doped cell is one arrangement in one shape of cell, either of which can decide the sign of a change."}], "members": [{"member": "n = 0", "r²SCAN+rVV10": 18.8, "PBEsol": 15.4, "LDA": 19.5}, {"member": "n = 1 in 4 formula units, Sr₇BaTi₄O₁₆", "note": "By formal charges, its ions' shifts give a polarisation in µC/cm² of 1 in r²SCAN+rVV10, 1 in PBEsol and 1 in the LDA. Its own record lists a doubt.", "r²SCAN+rVV10": 15.5, "PBEsol": 12.1, "LDA": 16.5}, {"member": "n = 2 in 4 formula units, Sr₆Ba₂Ti₄O₁₆", "note": "As the cell repeats, its added Ba atoms form endless rows of sites under 4 Å apart.", "r²SCAN+rVV10": 12.8, "PBEsol": 9.8, "LDA": 14.4}, {"member": "n = 4 in 4 formula units, Sr₄Ba₄Ti₄O₁₆", "note": "As the cell repeats, its added Ba atoms form endless sheets of sites under 4 Å apart.", "r²SCAN+rVV10": 8.5, "PBEsol": 7.2, "LDA": 12.8}], "agreement": {"margin": 0.4, "all methods": {"on_each_member's_sign": {"agree": 4, "disagree": 0}, "on_each_pair's_order": {"agree": 6, "disagree": 0}}, "PBEsol against r²SCAN+rVV10": {"on_each_member's_sign": {"agree": 4, "disagree": 0}, "on_each_pair's_order": {"agree": 6, "disagree": 0}, "mean_difference": -2.78, "mean_absolute_difference_as_percent_of_the_mean_size": 20.0, "mean_absolute_difference_in_changes_between_members_as_percent_of_their_mean_size": 19.9}, "LDA against r²SCAN+rVV10": {"on_each_member's_sign": {"agree": 4, "disagree": 0}, "on_each_pair's_order": {"agree": 6, "disagree": 0}, "mean_difference": 1.9, "mean_absolute_difference_as_percent_of_the_mean_size": 13.7, "mean_absolute_difference_in_changes_between_members_as_percent_of_their_mean_size": 33.9}}}, {"quantity": "the permittivity between fields of ±1 MV/cm along the most polarisable axis", "methods_and_checks": [{"for": ["n = 0"], "about": "DFT in VASP at 0 K, in small ordered cells, from structures that the learned potential PET-MAD proposed. Each functional has its own relaxations. Of the checks against measurements that bear on such cells, r²SCAN+rVV10 passed none and missed 1, as the members' records say."}, {"for": ["n = 1 in 4 formula units, Sr₇BaTi₄O₁₆", "n = 2 in 4 formula units, Sr₆Ba₂Ti₄O₁₆", "n = 4 in 4 formula units, Sr₄Ba₄Ti₄O₁₆"], "about": "DFT in VASP at 0 K, in small ordered cells, from structures that the learned potential PET-MAD proposed. Each functional has its own relaxations. Of the checks against measurements that bear on such cells, r²SCAN+rVV10 passed none and missed 1, as the members' records say. A doped cell is one arrangement in one shape of cell, either of which can decide the sign of a change."}], "members": [{"member": "n = 0", "r²SCAN+rVV10": 67.4, "PBEsol": 82.1, "LDA": 65.8}, {"member": "n = 1 in 4 formula units, Sr₇BaTi₄O₁₆", "note": "Its own record lists a doubt.", "r²SCAN+rVV10": 79.1, "PBEsol": 96.2, "LDA": 76.3}, {"member": "n = 2 in 4 formula units, Sr₆Ba₂Ti₄O₁₆", "note": "As the cell repeats, its added Ba atoms form endless rows of sites under 4 Å apart.", "r²SCAN+rVV10": 91.9, "PBEsol": 110.0, "LDA": 85.1}, {"member": "n = 4 in 4 formula units, Sr₄Ba₄Ti₄O₁₆", "note": "As the cell repeats, its added Ba atoms form endless sheets of sites under 4 Å apart.", "r²SCAN+rVV10": 110.0, "PBEsol": 123.0, "LDA": 92.3}], "agreement": {"margin": 2.8, "all methods": {"on_each_member's_sign": {"agree": 4, "disagree": 0}, "on_each_pair's_order": {"agree": 6, "disagree": 0}}, "PBEsol against r²SCAN+rVV10": {"on_each_member's_sign": {"agree": 4, "disagree": 0}, "on_each_pair's_order": {"agree": 6, "disagree": 0}, "mean_difference": 15.7, "mean_absolute_difference_as_percent_of_the_mean_size": 18.1, "mean_absolute_difference_in_changes_between_members_as_percent_of_their_mean_size": 12.6}, "LDA against r²SCAN+rVV10": {"on_each_member's_sign": {"agree": 4, "disagree": 0}, "on_each_pair's_order": {"agree": 6, "disagree": 0}, "mean_difference": -7.23, "mean_absolute_difference_as_percent_of_the_mean_size": 8.3, "mean_absolute_difference_in_changes_between_members_as_percent_of_their_mean_size": 37.2}}}, {"quantity": "the gap, in eV", "methods_and_checks": [{"for": ["n = 0"], "about": "DFT in VASP at 0 K, in small ordered cells, from structures that the learned potential PET-MAD proposed. Each functional has its own relaxations, but for the hybrids and any G₀W₀, which are on the r²SCAN+rVV10 structures. Of the checks against measurements that bear on such cells, HSE06 passed 1 and missed none, as the members' records say."}, {"for": ["n = 1 in 4 formula units, Sr₇BaTi₄O₁₆", "n = 2 in 4 formula units, Sr₆Ba₂Ti₄O₁₆", "n = 4 in 4 formula units, Sr₄Ba₄Ti₄O₁₆"], "about": "DFT in VASP at 0 K, in small ordered cells, from structures that the learned potential PET-MAD proposed. Each functional has its own relaxations, but for the hybrids and any G₀W₀, which are on the r²SCAN+rVV10 structures. Of the checks against measurements that bear on such cells, HSE06 passed 1 and missed none, as the members' records say. A doped cell is one arrangement in one shape of cell, either of which can decide the sign of a change."}], "members": [{"member": "n = 0", "r²SCAN+rVV10": 2.43, "PBEsol": 2.0, "LDA": 1.99, "HSE06": 3.55, "dielectric-dependent hybrid": 3.82, "G₀W₀": 4.24}, {"member": "n = 1 in 4 formula units, Sr₇BaTi₄O₁₆", "note": "Its own record lists a doubt.", "r²SCAN+rVV10": 2.39, "PBEsol": 1.96, "LDA": 1.94, "HSE06": 3.52, "dielectric-dependent hybrid": 3.77}, {"member": "n = 2 in 4 formula units, Sr₆Ba₂Ti₄O₁₆", "note": "As the cell repeats, its added Ba atoms form endless rows of sites under 4 Å apart.", "r²SCAN+rVV10": 2.35, "PBEsol": 1.94, "LDA": 1.92, "HSE06": 3.48, "dielectric-dependent hybrid": 3.73}, {"member": "n = 4 in 4 formula units, Sr₄Ba₄Ti₄O₁₆", "note": "As the cell repeats, its added Ba atoms form endless sheets of sites under 4 Å apart.", "r²SCAN+rVV10": 2.38, "PBEsol": 1.94, "LDA": 1.9, "HSE06": 3.5, "dielectric-dependent hybrid": 3.72}], "agreement": {"margin": 0.02, "all methods": {"on_each_member's_sign": {"agree": 4, "disagree": 0}, "on_each_pair's_order": {"agree": 3, "disagree": 0, "too_close_to_tell": 3}}, "PBEsol against r²SCAN+rVV10": {"on_each_member's_sign": {"agree": 4, "disagree": 0}, "on_each_pair's_order": {"agree": 3, "disagree": 0, "too_close_to_tell": 3}, "mean_difference": -0.428, "mean_absolute_difference_as_percent_of_the_mean_size": 17.9, "mean_absolute_difference_in_changes_between_members_as_percent_of_their_mean_size": 36.0}, "LDA against r²SCAN+rVV10": {"on_each_member's_sign": {"agree": 4, "disagree": 0}, "on_each_pair's_order": {"agree": 3, "disagree": 0, "too_close_to_tell": 3}, "mean_difference": -0.45, "mean_absolute_difference_as_percent_of_the_mean_size": 18.8, "mean_absolute_difference_in_changes_between_members_as_percent_of_their_mean_size": 64.0}, "HSE06 against r²SCAN+rVV10": {"on_each_member's_sign": {"agree": 4, "disagree": 0}, "on_each_pair's_order": {"agree": 4, "disagree": 0, "too_close_to_tell": 2}, "mean_difference": 1.12, "mean_absolute_difference_as_percent_of_the_mean_size": 47.1, "mean_absolute_difference_in_changes_between_members_as_percent_of_their_mean_size": 16.0}, "dielectric-dependent hybrid against r²SCAN+rVV10": {"on_each_member's_sign": {"agree": 4, "disagree": 0}, "on_each_pair's_order": {"agree": 4, "disagree": 0, "too_close_to_tell": 2}, "mean_difference": 1.37, "mean_absolute_difference_as_percent_of_the_mean_size": 57.5, "mean_absolute_difference_in_changes_between_members_as_percent_of_their_mean_size": 60.0}}}]}